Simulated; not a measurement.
{"formula": "Ag2Mg2SeO6", "space_group": "C2/m", "property": "relaxed structure and formation energy", "method": {"name": "r²SCAN", "program": "dft", "known_error": "On oxides and halides in our tests, it missed measured formation enthalpies by 0.07 eV per atom and volumes by 1% on average. Its competing phases and elements may have used any of our builds. Put on one zero, their energies agreed within 0.13 meV per atom in nine of ten, but about one magnetic run in fifty ended in another state."}, "notes": ["A learned potential took the relaxation's first steps, and DFT finished it. No distortion of lower symmetry was looked for, except any that an order of spins or orbitals brings, so the crystal may be unstable against one.", "The hull is built from a list of measured and predicted phases of these elements, in the same method. Most of those were relaxed by a learned potential and then loosely by DFT, which in a few left the potential's cell as it was.", "In our tests the cohesive energies of 22 transition metals missed by 0.4 eV per atom on average, and a compound carries its elements' errors in proportion.", "A label such as O1 counts that element's sites, in the structure's order.", "The formation energy is relative to fcc Ag, hcp Mg, trigonal Se and O₂ molecules.", "Our list of phases has no other structure of this formula, so none was compared.", "r²SCAN puts Cu's and Ag's filled d levels too high, so such a compound's gap is typically 0.8 to 1.5 eV too narrow, and can close."], "values": {"formation_energy_eV_per_atom": -1.398, "energy_above_hull_meV_per_atom": 37, "cohesive_energy_eV_per_atom": 4.01, "band_gap_eV": 1.31, "gap_is_direct": false, "least_direct_gap_eV": 1.5, "density_g_per_cm3": 5.19, "volume_Å3_per_atom": 12.77, "magnetic_order": "none", "dimensions_of_bonding": 3, "is_polar": false, "nearest_neighbours_Å": {"Se–O": 1.77, "Mg–O": 2.07, "Ag–O": 2.12}, "neighbours": {"Ag": "2 O at 2.12 Å (176° apart) and 3 Ag (1 at 2.86 and 2 at 3.04 Å)", "Mg": "6 O (2 at 2.07, 2 at 2.08 and 2 at 2.09 Å) [MgO₆ octahedron, angles 74 to 101°]", "Se": "6 O (2 at 1.77 and 4 at 1.84 Å) [SeO₆ octahedron, angles 86 to 94°]", "O1": "1 Se at 1.77 Å and 2 Mg at 2.07 Å", "O2": "1 Se at 1.84 Å, 2 Mg at 2.08 and 2.09 Å and 1 Ag at 2.12 Å"}, "shortest_distances_of_other_pairs_Å": {"Mg–Mg": 2.94, "Ag–Mg": 3.44}, "lowest_mixture_of_other_formulas": [{"formula": "MgSeO4", "space_group": "Cmcm", "share_of_atoms": 0.545, "formation_energy_eV_per_atom": -1.567, "structure_is_from": "the Materials Project"}, {"formula": "Ag2O", "space_group": "Pn-3m", "share_of_atoms": 0.273, "formation_energy_eV_per_atom": -0.148, "structure_is_from": "the Materials Project"}, {"formula": "MgO", "space_group": "Fm-3m", "share_of_atoms": 0.182, "formation_energy_eV_per_atom": -2.973, "structure_is_from": "the Materials Project"}], "energy_above_that_mixture_meV_per_atom": 37}, "structure": {"cell": {"a": 5.136, "b": 8.961, "c": 6.12, "beta": 93.85}, "sites": [["Ag", "4g", 0, 0.1594, 0], ["Mg", "4h", 0, 0.3359, 0.5], ["Se", "2c", 0, 0, 0.5], ["O", "4i", 0.3008, 0, 0.6583], ["O", "8j", 0.1342, 0.1503, 0.3348]], "relaxed_in": "r²SCAN", "before_relaxation": {"source": "a calculated one from the Alexandria database", "space_group": "C2/m", "cell": {"a": 5.218, "b": 9.121, "c": 6.26, "beta": 96.11}, "sites": [["Ag", "4g", 0, 0.1587, 0], ["Mg", "4h", 0, 0.3359, 0.5], ["Se", "2c", 0, 0, 0.5], ["O", "4i", 0.3089, 0, 0.6558], ["O", "8j", 0.1265, 0.1512, 0.3357]]}}, "notes_on_the_results": {"notes": ["Through its 6 O, Mg shares edges with 3 Mg and 3 Se. Through its 6 O, Se shares edges with 6 Mg. That count leaves out Ag.", "No moments survive from a start with parallel spins.", "The band gap is indirect, from the zone-boundary point k = (0, 0, 0.5) to Γ. The least direct gap lies at Γ. Here k is in the reciprocal axes of the conventional cell."]}, "run_times": {"relaxation_and_ground_state": ["The learned potential PET-MAD, first guess at the structure, which DFT may not use (11 atoms): 14 s on 4 vCPUs (AMD EPYC).", "r²SCAN single point, 2 runs (11 atoms): 11 s (60 k-points, spin-polarised) and 20 s (300 k-points) on 4 vCPUs (AMD EPYC).", "r²SCAN relaxation (11 atoms, 60 k-points, 7 steps): 22 s on 4 vCPUs (AMD EPYC).", "r²SCAN single point with band energies, 2 runs (11 atoms, 72 k-points): 8 s (bands at 10 k-points) and 15 s (bands at 115 k-points) on 4 vCPUs (AMD EPYC).", "Together these used 6.0 vCPU-minutes."]}}